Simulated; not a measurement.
{"formula": "Sc2NbMn5B2", "space_group": "P4/mbm", "property": "electric field gradients and quadrupole couplings", "method": {"name": "r²SCAN", "program": "dft", "known_error": "In our tests on 74 crystals, none a known magnet or with a U, 83 quadrupole couplings lay typically 10% from the measured ones, but small ones can be far off, and in four salts with nearly degenerate d orbitals Fe's Mössbauer splittings were mostly 1.6 to 3 times too large."}, "notes": ["The gradients are for atoms at rest. Vzz is the tensor's principal value of largest size. A coupling is the size of eQVzz/h, for the isotope's tabulated quadrupole moment Q (Stone, IAEA, INDC(NDS)-0833, 2021). A site's number counts its element's sites in the structure's order.", "The gradients are those of the magnetic state, whose order, uneven filling of the orbitals or slight distortion can give a site a gradient or an asymmetry that the structure's symmetry forbids. Where it makes a site's atoms differ, the largest is given. An NQR line leaves out the hyperfine field of that order, which would split it.", "The remaining notes are on the crystal's structure and ground state.", "r²SCAN can give a metal moments that are too large, or that the real one lacks, and can choose the wrong order."], "caution": "Some of these results are doubtful; see the notes after them.", "values": {"sites": {"Sc": {"Vzz_1e21_V_per_m2": 0.14, "asymmetry": 1.0, "isotope": "45Sc", "quadrupole_coupling_size_MHz": 0.755, "highest_NQR_line_MHz": 0.144}, "Nb": {"Vzz_1e21_V_per_m2": -0.74, "asymmetry": 0.0, "isotope": "93Nb", "quadrupole_coupling_size_MHz": 5.69, "highest_NQR_line_MHz": 0.948}, "Mn1": {"Vzz_1e21_V_per_m2": -5.62, "asymmetry": 0.18, "isotope": "55Mn", "quadrupole_coupling_size_MHz": 44.9, "highest_NQR_line_MHz": 13.4}, "Mn2": {"Vzz_1e21_V_per_m2": -3.75, "asymmetry": 0.32, "isotope": "55Mn", "quadrupole_coupling_size_MHz": 29.9, "highest_NQR_line_MHz": 8.8}, "B": {"Vzz_1e21_V_per_m2": -0.37, "asymmetry": 0.01, "Vzz_axis": "along c", "isotope": "11B", "quadrupole_coupling_size_MHz": 0.362, "highest_NQR_line_MHz": 0.181}}}, "structure": {"cell": {"a": 9.193, "c": 3.123}, "sites": [["Sc", "4g", 0.1758, 0.6758, 0], ["Nb", "2a", 0, 0, 0], ["Mn", "2c", 0, 0.5, 0.5], ["Mn", "8j", 0.0687, 0.2241, 0.5], ["B", "4g", 0.3825, 0.8825, 0]], "relaxed_in": "r²SCAN", "starting_structure": "a guess, made by putting other elements into a known structure and scaling its cell"}, "ground_state": {"method": "r²SCAN", "program": "dft", "energy_above_hull_meV_per_atom": 140, "magnetic_order": "ferrimagnetic"}, "notes_on_the_results": {"notes": ["By Löwdin's projections, B's p orbital along the axis of Vzz holds 0.98 electrons, and the two across it 0.98 each on average. These counts move charge from anions to cations, so they compare only between sites with like neighbours, and to about 0.03 electron. In our tests an imbalance of under 0.2 electron followed the gradient poorly.", "At Sc, Nb, Mn1 and Mn2, a coarser mesh of k-points may change the gradient by up to a quarter, or by 0.04 × 10²¹ V/m² where it is small.", "Where the asymmetry is near 1, Vzz's sign and axis say little."]}, "run_times": {"this_property": ["r²SCAN single point with electric field gradients, 2 runs (20 atoms, spin-polarised): 49 s (700 k-points) and 66 s (324 k-points) on 16 vCPUs.", "r²SCAN single point (20 atoms, 324 k-points, spin-polarised): 87 s on 16 vCPUs (Intel Xeon).", "Together these used 54 vCPU-minutes."]}}